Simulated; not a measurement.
{"formula": "CeAgBr4", "space_group": "P2/m", "property": "magnetic ground state among collinear orders", "method": {"name": "r²SCAN+rVV10", "program": "dft", "known_error": "On compounds of Ce, Yb and the actinides in our tests, it told rightly whether a magnet has a net moment or is an antiferromagnet in 29 of 41, and gave moments to 30 of 43 that have no magnetic order. Its competing phases and elements may have used any of our builds. Put on one zero, their energies agreed within 0.13 meV per atom in nine of ten, but about one magnetic run in fifty ended in another state."}, "notes": ["The moments are spins alone, and a site's is that within a sphere whose radius is about 0.4 of its atom's shortest bond.", "r²SCAN leaves the 4f electron of trivalent Ce at the Fermi level, which can make an insulator a metal. A partly filled 4f shell has several states in r²SCAN, and a calculation can end in one that is up to 0.1 eV per atom above the lowest.", "The moment on Ce is the spin alone, without the orbital moment, which opposes the spin and is usually larger."], "caution": "Some of these results are doubtful; see the notes after them.", "structure": {"cell": {"a": 6.401, "b": 4.321, "c": 6.857, "beta": 94.57}, "sites": [["Ag", "1a", 0, 0, 0], ["Ce", "1f", 0, 0.5, 0.5], ["Br", "2m", 0.2684, 0, 0.6702], ["Br", "2n", 0.2483, 0.5, 0.1688]], "relaxed_in": "r²SCAN+rVV10", "starting_structure": "a calculated one from the Alexandria database"}, "values": {"magnetic_order": "ferromagnetic", "kind_of_order_is_decided_in_this_method": false, "net_moment_μB_per_formula_unit": 1.0, "magnetisation_T": 0.062, "site_moments_μB": {"Ce": 1.01}, "list_of_orders": [{"order": "spins opposed in none of the Ce–Ce pairs at 4.32 Å, all at 6.40 Å and none at 6.86 Å", "energy_meV_per_magnetic_atom": -0.3}, {"order": "spins opposed in all of the Ce–Ce pairs at 4.32 Å, all at 6.40 Å and none at 6.86 Å", "energy_meV_per_magnetic_atom": -0.2}, {"order": "spins opposed in none of the Ce–Ce pairs at 4.32 Å, none at 6.40 Å and all at 6.86 Å", "energy_meV_per_magnetic_atom": -0.2}, {"order": "spins opposed in all of the Ce–Ce pairs at 4.32 Å, none at 6.40 Å and none at 6.86 Å", "energy_meV_per_magnetic_atom": -0.2}, {"order": "parallel spins", "energy_meV_per_magnetic_atom": 0}]}, "ground_state": {"method": "r²SCAN+rVV10", "program": "dft", "energy_above_hull_meV_per_atom": 70}, "notes_on_the_results": {"notes": ["By their coarse meshes of k-points, the list's energies can be several meV off.", "The lowest orders that were compared lie within 1 meV per magnetic atom of each other, so in this method the crystal would order only below about 10 K, if at all, unless other pairs of spins couple more strongly.", "The magnetic order is undecided, since the lowest states are too close to rank with confidence. One of them has opposed spins and no net moment, and the values are for another.", "This is the lowest state found from 13 collinear starts. The list's distances and energies, per Ce, are from rougher runs with fewer k-points, on the structure relaxed from parallel spins. With the full k-points, and relaxed only where that promised a gain, the best other state lies within 0.1 meV per Ce of it. In the rougher runs, an opposed order at −0.2 meV per Ce has a gap in r²SCAN+rVV10 that is 0.09 eV wider than parallel spins'. The list leaves out further states, from −0.2 up.", "Beside the open 4f shell of trivalent Ce, the gap in r²SCAN+rVV10 usually opens at the 4f levels, and one of this size was typically a third of HSE06's in our tests.", "The search for the ground state has two passes, and its times and messages cover both. That descent is used where it ends clearly lower. The competing phases had no such descent, so a magnetic one may have a lower state too, which would raise the crystal against it. Other runs, those with parallel spins too, may have ended in higher fillings of the orbitals with no warning, so the differences between the magnetic orders can be off either way.", "The filling of the orbitals can lower the symmetry, and so split sites and k-points that would be equivalent. The space group, polarity and names of k-points here are those of the structure with any slight distortion averaged out."]}}